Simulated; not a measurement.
{"formula": "Y2IrGe2", "space_group": "C2/m", "property": "optical response and colour of a metal", "method": {"name": "r²SCAN", "program": "dft", "known_error": "In our tests on 21 metals, its reflectance near 633 nm missed the measured one by 4 percentage points in the median, but by 19 to 28 in copper, TiN and AuAl₂, and in an earlier test by 38 in VN."}, "notes": ["The spectrum is that of independent particles, without local fields or spin–orbit coupling. The free electrons' damping isn't calculated, but taken as 0.1 eV. The transitions between bands are smeared by 0.1 eV, and their lifetimes, which would smooth peaks and dips, are left out.", "A reflectance is a flat surface's at normal incidence, and the colour is that of its mirror reflection in daylight. They and ε are means over polarisations. The film is free-standing and has that mean ε, and the sunlight is AM1.5G. The sphere is far smaller than the wavelength, and a value for a range is a mean over photon energy.", "The lowest plasmon is taken as the first energy at which ε₁ rises through zero with an ε₂ under 2, or under 5 if that zero is sharp. The strongest peak of energy loss can lie far higher. Over 8 eV ε₁ often grazes zero, so the plasmon can be many eV wide, and another zero could have counted. Its energy hasn't been tested against measurement."], "values": {"unscreened_plasma_energy_of_free_electrons_eV": 2.91, "least_unscreened_plasma_energy_over_polarisations_eV": 2.4, "polarisation_of_plasmon_and_onset": "in the direction in which the crystal conducts best", "lowest_plasmon_eV": 16.26, "interband_onset_eV": null, "reflectance_percent": {"450 nm": 44, "550 nm": 44, "633 nm": 45, "650 nm": 45}, "permittivity_at_633_nm": {"ε1": 6.8, "ε2": 16}, "interband_ε2": {"0.5 eV": 39, "0.75 eV": 30, "1 eV": 22, "1.25 eV": 19, "1.5 eV": 15, "2 eV": 16, "3 eV": 14, "5 eV": 8.9}, "colour_CIELAB": {"L*": 72, "a*": 1, "b*": 1, "C*": 1}, "sunlight_absorbed_by_an_opaque_piece_percent": 52, "daylight_through_a_10_nm_film_percent": 29, "width_of_hyperbolic_range_eV": 0.0, "absorption_of_a_small_sphere_in_water_um2_per_um3": {"400 to 700 nm": 13, "700 to 1350 nm": 6.7}, "mean_interband_ε2_from_800_to_2500_nm": 24}, "structure": {"cell": {"a": 10.506, "b": 4.291, "c": 10.315, "beta": 116.96}, "sites": [["Y", "4i", 0.0103, 0, 0.3315], ["Y", "4i", 0.1904, 0, 0.118], ["Ir", "4i", 0.2707, 0, 0.665], ["Ge", "4i", 0.3505, 0, 0.4462], ["Ge", "4i", 0.482, 0, 0.1156]], "relaxed_in": "r²SCAN", "starting_structure": "a calculated one, made by putting other elements into a structure from the Materials Project or the Crystallography Open Database and relaxing it with the learned potential PET-OMat"}, "ground_state": {"method": "r²SCAN", "program": "dft", "energy_above_hull_meV_per_atom": 0, "magnetic_order": "none"}, "notes_on_the_results": {"notes": ["The free electrons' plasma energy is 2.91 eV (3.6 along b, 2.6 at 8° from a and 2.4 nearly perpendicular to the ab plane). The plasmon is given for light polarised in the direction in which the crystal conducts best. That polarisation's ε₁ first rises through zero at 0.90 eV, but with an ε₂ of 24 that is too damped to count as a plasmon. The lowest zero that is sharp, or has little loss, is the plasmon at 16.26 eV.", "For light polarised in the direction in which the crystal conducts best, the ε₂ of the transitions between bands is already over 1 at 0.3 eV, the lowest energy that is looked at, so no onset is given. A clear window, in which it stays under 1 just above the plasmon, is looked for only where the plasmon lies under 5 eV.", "At 633 nm, depending on the polarisation, the reflectance runs from 41 to 48%, a contrast of 7 points.", "The absorption of a small sphere of it in water has no strong, clear peak between 0.5 and 5 eV, but rises to 52 μm² per μm³ by 5 eV. The sphere's plasmon needs ε₁ near −3.5 and a small ε₂.", "From 4.63 eV to 6.04 eV, ε₁ is negative for one polarisation and positive for another, and that is the widest of several such stretches. But to count as hyperbolic it has to be larger in size than ε₂ in both, and no such range is 0.05 eV wide. Within that stretch it comes nearest at 5.42 eV, where ε is −1.2 + 9.4i at 52° from c and 1.2 + 9.6i along b."]}, "run_times": {"this_property": ["r²SCAN single point with independent-particle optics (10 atoms, 300 k-points, 90 empty bands, k·p interpolation between the k-points): 11 min on 16 vCPUs (AMD EPYC)."]}}